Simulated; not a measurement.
{"formula": "RhPdGa2", "space_group": "P4/mmm", "property": "optical response and colour of a metal", "method": {"name": "r²SCAN", "program": "dft", "known_error": "In our tests on 21 metals, its reflectance near 633 nm missed the measured one by 4 percentage points in the median, but by 19 to 28 in copper, TiN and AuAl₂, and in an earlier test by 38 in VN."}, "notes": ["The spectrum is that of independent particles, without local fields or spin–orbit coupling. The free electrons' damping isn't calculated, but taken as 0.1 eV. The transitions between bands are smeared by 0.1 eV, and their lifetimes, which would smooth peaks and dips, are left out.", "A reflectance is a flat surface's at normal incidence, and the colour is that of its mirror reflection in daylight. They and ε are means over polarisations. The film is free-standing and has that mean ε, and the sunlight is AM1.5G. The sphere is far smaller than the wavelength, and a value for a range is a mean over photon energy. The dip is the lowest clear local minimum from 390 to 750 nm, and its place is only rough.", "The lowest plasmon is taken as the first energy at which ε₁ rises through zero with an ε₂ under 2, or under 5 if that zero is sharp. The strongest peak of energy loss can lie far higher. Over 8 eV ε₁ often grazes zero, so the plasmon can be many eV wide, and another zero could have counted. Its energy hasn't been tested against measurement."], "values": {"unscreened_plasma_energy_of_free_electrons_eV": 6.46, "least_unscreened_plasma_energy_over_polarisations_eV": 5.37, "polarisation_of_plasmon_and_onset": "along c", "lowest_plasmon_eV": 17.52, "interband_onset_eV": null, "reflectance_percent": {"450 nm": 46, "550 nm": 44, "633 nm": 45, "650 nm": 47}, "permittivity_at_633_nm": {"ε1": 0.28, "ε2": 11}, "dip_in_reflectance": {"wavelength_nm": 500, "reflectance_percent": 42}, "interband_ε2": {"0.5 eV": 23, "0.75 eV": 18, "1 eV": 16, "1.25 eV": 16, "1.5 eV": 11, "2 eV": 10, "3 eV": 13, "5 eV": 7.0}, "colour_CIELAB": {"L*": 72, "a*": 2, "b*": -2, "C*": 3}, "sunlight_absorbed_by_an_opaque_piece_percent": 41, "daylight_through_a_10_nm_film_percent": 35, "width_of_hyperbolic_range_eV": 0.0, "absorption_of_a_small_sphere_in_water_um2_per_um3": {"400 to 700 nm": 18, "700 to 1350 nm": 7.0}, "mean_interband_ε2_from_800_to_2500_nm": 17}, "structure": {"cell": {"a": 4.08, "c": 3.375}, "sites": [["Rh", "1a", 0, 0, 0], ["Pd", "1c", 0.5, 0.5, 0], ["Ga", "2e", 0, 0.5, 0.5]], "relaxed_in": "r²SCAN", "starting_structure": "a calculated one from the Alexandria database"}, "ground_state": {"method": "r²SCAN", "program": "dft", "energy_above_hull_meV_per_atom": 90, "magnetic_order": "none"}, "notes_on_the_results": {"notes": ["The free electrons' plasma energy is 6.46 eV (5.4 across c and 8.2 along c). The plasmon is given for light polarised along c, where the crystal conducts best. That polarisation's ε₁ first rises through zero at 4.19 eV, but with an ε₂ of 6.6 that is too damped to count as a plasmon. The lowest zero that is sharp, or has little loss, is the plasmon at 17.52 eV.", "Up to 8 eV, the mean ε₂ of the transitions between bands has local peaks of 14 at 2.8 eV and 13 at 6.0 eV. For light polarised along c, the ε₂ of the transitions between bands is already over 1 at 0.3 eV, the lowest energy that is looked at, so no onset is given. A clear window, in which it stays under 1 just above the plasmon, is looked for only where the plasmon lies under 5 eV.", "At 633 nm, by axis, ε is 2.3 + 12i across c and −3.7 + 8.6i along c. Depending on the polarisation, it reflects 41% across c and 51% along c, a contrast of 10 points.", "The absorption of a small sphere of it in water has no strong, clear peak between 0.5 and 5 eV, but rises to 42 μm² per μm³ by 5 eV. The sphere's plasmon needs ε₁ near −3.5 and a small ε₂.", "From 1.77 eV to 4.19 eV, ε₁ is negative for one polarisation and positive for another, and that is the widest of several such stretches. But to count as hyperbolic it has to be larger in size than ε₂ in both, and no such range is 0.05 eV wide. Within that stretch it comes nearest at 2.01 eV, where ε is 2.8 + 12i across c and −2.4 + 9.3i along c."]}, "run_times": {"this_property": ["r²SCAN single point with independent-particle optics (4 atoms, 1,024 k-points, 61 bands, k·p interpolation between the k-points): 73 s on 4 vCPUs (Intel Xeon)."]}}